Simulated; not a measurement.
{"formula": "Ti5Rh6Ga", "space_group": "Immm", "property": "relaxed structure and formation energy", "method": {"name": "r²SCAN", "program": "dft", "known_error": "On alloys and other crystals with few anions or none in our tests, it missed measured formation enthalpies by 0.05 eV per atom and volumes by 1.5% on average. Its competing phases and elements may have used any of our builds. Put on one zero, their energies agreed within 0.13 meV per atom in nine of ten, but about one magnetic run in fifty ended in another state."}, "notes": ["A learned potential took the relaxation's first steps, and DFT finished it. No distortion of lower symmetry was looked for, except any that an order of spins or orbitals brings, so the crystal may be unstable against one.", "The hull is built from a list of measured and predicted phases of these elements, in the same method. Most of those were relaxed by a learned potential and then loosely by DFT, which in a few left the potential's cell as it was.", "In our tests the cohesive energies of 22 transition metals missed by 0.4 eV per atom on average, and a compound carries its elements' errors in proportion.", "The states at the Fermi level are averaged over about 0.1 eV.", "A label such as Ti1 counts that element's sites, in the structure's order.", "The formation energy is relative to ω-Ti (lower in r²SCAN than its usual form), fcc Rh and α-Ga.", "Our list of phases has no other structure of this formula, so none was compared.", "r²SCAN can give a metal moments that are too large, or that the real one lacks, and can choose the wrong order."], "caution": "Some of these results are doubtful; see the notes after them.", "structure": {"cell": {"a": 4.157, "b": 6.779, "c": 12.353}, "sites": [["Ti", "2a", 0, 0, 0], ["Ti", "4i", 0, 0, 0.3282], ["Ti", "4j", 0.5, 0, 0.1531], ["Rh", "4h", 0, 0.2292, 0.5], ["Rh", "8l", 0, 0.2628, 0.1684], ["Ga", "2d", 0.5, 0, 0.5]], "relaxed_in": "r²SCAN", "before_relaxation": {"source": "a calculated one from the Alexandria database", "space_group": "Immm", "cell": {"a": 4.191, "b": 6.801, "c": 12.443}, "sites": [["Ti", "2a", 0, 0, 0], ["Ti", "4i", 0, 0, 0.3292], ["Ti", "4j", 0.5, 0, 0.1564], ["Rh", "4h", 0, 0.2339, 0.5], ["Rh", "8l", 0, 0.2599, 0.1679], ["Ga", "2d", 0.5, 0, 0.5]]}}, "values": {"formation_energy_eV_per_atom": -0.84, "energy_above_hull_meV_per_atom": 20, "cohesive_energy_eV_per_atom": 5.75, "band_gap_eV": 0.0, "states_at_fermi_level_per_eV_per_atom": 0.66, "unenhanced_sommerfeld_coefficient_mJ_per_K2_per_mol_of_atoms": 1.55, "density_g_per_cm3": 8.84, "volume_Å3_per_atom": 14.5, "magnetic_order": "antiferromagnetic", "kind_of_order_is_decided_in_this_method": false, "net_moment_μB_per_formula_unit": 0.0, "dimensions_of_bonding": 3, "is_polar": false, "nearest_neighbours_Å": {"Rh–Ga": 2.6, "Ti–Rh": 2.63}, "neighbours": {"Ti1": "8 Rh (4 at 2.74 and 4 at 2.77 Å) and 4 Ti at 2.81 Å [cuboctahedron]", "Ti2": "8 Rh (6 at 2.63 and 2 at 2.66 Å), 2 Ga at 2.97 Å and 4 Ti (2 at 3.00 and 2 at 3.40 Å)", "Ti3": "8 Rh (2 at 2.64, 2 at 2.73 and 4 at 2.74 Å) and 6 Ti (2 at 2.81, 2 at 3.00 and 2 at 3.40 Å)", "Rh1": "2 Ga at 2.60 Å, 6 Ti (2 at 2.63, 2 at 2.64 and 2 at 2.77 Å) and 5 Rh (4 at 2.94 and 1 at 3.11 Å)", "Rh2": "7 Ti at 2.63 to 2.74 Å, 1 Ga at 2.63 Å and 4 Rh (2 at 2.90 and 2 at 2.94 Å)", "Ga": "8 Rh (4 at 2.60 and 4 at 2.63 Å) and 4 Ti at 2.97 Å"}, "lowest_mixture_of_other_formulas": [{"formula": "TiRh", "space_group": "Cmcm", "share_of_atoms": 0.667, "formation_energy_eV_per_atom": -0.814, "structure_is_by_analogy": true}, {"formula": "Rh2TiGa", "space_group": "I4/mmm", "share_of_atoms": 0.333, "formation_energy_eV_per_atom": -0.951, "structure_is_from": "OQMD"}], "energy_above_that_mixture_meV_per_atom": 20}, "notes_on_the_results": {"notes": ["The relaxed crystal is itself among the listed phases, one from Alexandria.", "The magnetic order is undecided, since the lowest states are too close to rank with confidence."]}, "run_times": {"relaxation_and_ground_state": ["The learned potential PET-MAD, first guess at the structure, which DFT may not use (12 atoms): 17 s on 4 vCPUs (AMD EPYC).", "r²SCAN single point, 6 runs (12 atoms): from 12 s (192 k-points, light settings) to 33 s (192 k-points, spin-polarised, light settings) on 4 vCPUs (AMD EPYC), summing to 2.3 min.", "r²SCAN single point, 11 runs (spin-polarised): from 11 s (12 atoms, 288 k-points, light settings) to 39 s (24 atoms, 144 k-points, light settings) on 16 vCPUs (AMD EPYC), summing to 5.0 min.", "r²SCAN relaxation, 3 runs (spin-polarised): from 19 s (12 atoms, 243 k-points, 5 steps) to 57 s (24 atoms, 240 k-points, 5 steps) on 16 vCPUs (AMD EPYC), summing to 1.8 min.", "r²SCAN single point with band energies (24 atoms, 240 k-points, bands at 147 k-points, spin-polarised): 78 s on 16 vCPUs (AMD EPYC).", "Together these used 2.3 vCPU-hours."]}}